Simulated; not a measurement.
{"formula": "Ba3Mo2O2(PO4)4", "space_group": "P-1", "property": "electronic permittivity and Born charges", "method": {"name": "HSE06 perturbation theory, with the ions held, on the structure from r²SCAN+U (U = 2.7 eV on Mo), in its magnetic order", "program": "dft", "known_error": "In our tests of HSE06 on 15 magnetic insulators, beside four in which it gave no value or didn't finish, the electronic permittivity was typically 6% from the measured one, and no crystal's mean error was much over 10%, except in two compounds of Eu, whose values were 20 and 51% too high, but no tested crystal had a moment on a 4d or 5d metal."}, "notes": ["The indices and the reflectance, at normal incidence, hold well below the gap and above the vibrations, and the polarisability is by Clausius and Mossotti's relation. A single permittivity is a mean over directions, and the single index and the reflectance follow from the mean electronic permittivity. The principal indices are listed lowest first, and the birefringence is their spread.", "Tensors have x along a and y in the plane of a and b, and a Born tensor is that of the atom at its site's listed position, with a row for each direction of the field. An element's sites are numbered in the structure's order.", "The structure's stability wasn't tested in HSE06.", "The remaining notes are on the crystal's structure and ground state.", "The gap in r²SCAN+U may be too narrow, but a U on Mo or W can also open a gap in a crystal that is really a metal.", "r²SCAN+U can choose the wrong magnetic order, or give one to a crystal that really has none.", "A U can give moments to a compound with one d electron that really has none, as it does the metal SrVO₃, and VO₂, whose ions really pair."], "caution": "The crystal's structure or ground state is in some doubt; see the notes after the results.", "structure": {"cell": {"a": 4.841, "b": 9.247, "c": 17.949, "alpha": 88.02, "beta": 88.24, "gamma": 78.39}, "sites": [["Ba", "2i", 0.0387, 0.41, 0.3471], ["Ba", "2i", 0.2781, 0.9959, 0.7491], ["Ba", "2i", 0.403, 0.5951, 0.1455], ["Mo", "2i", 0.1947, 0.2351, 0.5525], ["Mo", "2i", 0.3304, 0.7731, 0.9482], ["P", "2i", 0.1305, 0.2635, 0.178], ["P", "2i", 0.1976, 0.1539, 0.9307], ["P", "2i", 0.2595, 0.8595, 0.5651], ["P", "2i", 0.3672, 0.7119, 0.3207], ["O", "2i", -0.006, 0.7995, 0.5426], ["O", "2i", 0.0069, 0.8244, 0.877], ["O", "2i", 0.0193, 0.5768, 0.8125], ["O", "2i", 0.112, 0.8423, 0.0425], ["O", "2i", 0.158, 0.0184, 0.5911], ["O", "2i", 0.1574, 0.176, 0.2522], ["O", "2i", 0.1719, 0.6981, 0.3892], ["O", "2i", 0.192, 0.2334, 0.855], ["O", "2i", 0.2287, 0.412, 0.5342], ["O", "2i", 0.2318, 0.8146, 0.2584], ["O", "2i", 0.2955, 0.5951, 0.963], ["O", "2i", 0.3334, 0.2388, 0.9874], ["O", "2i", 0.3536, 0.9937, 0.9243], ["O", "2i", 0.3763, 0.2252, 0.6537], ["O", "2i", 0.3968, 0.7611, 0.6285], ["O", "2i", 0.438, 0.2664, 0.1481], ["O", "2i", 0.4438, 0.8616, 0.4942], ["O", "2i", 0.4729, 0.5545, 0.2935]], "relaxed_in": "r²SCAN+U (U = 2.7 eV on Mo)", "starting_structure": "a calculated one from the Materials Project"}, "values": {"electronic_permittivity": 3.03, "refractive_index": 1.74, "principal_refractive_indices": [1.716, 1.742, 1.761], "birefringence": 0.045, "reflectance_below_the_gap": 0.073, "electronic_polarisability_Å3_per_formula_unit": 37.8, "electronic_permittivity_tensor": [[3.03, 0.03, -0.01], [0.03, 3.02, 0.07], [-0.01, 0.07, 3.02]], "born_charges_e": [{"site": "Ba1", "mean": 2.76, "tensor": [[2.5, 0.05, -0.04], [0.02, 2.95, 0.13], [-0.06, 0.01, 2.81]]}, {"site": "Ba2", "mean": 2.75, "tensor": [[2.54, -0.05, -0.03], [-0.08, 2.67, -0.16], [0.05, -0.29, 3.04]]}, {"site": "Ba3", "mean": 2.77, "tensor": [[2.5, 0.04, -0.04], [-0.02, 2.94, 0.09], [-0.05, -0.06, 2.86]]}, {"site": "Mo1", "mean": 5.19, "tensor": [[5.44, -0.47, 0.41], [0.2, 5.35, 0.09], [-0.47, 0.81, 4.78]]}, {"site": "Mo2", "mean": 5.18, "tensor": [[5.27, -0.37, -0.36], [0.92, 5.25, 0.21], [0.45, 0.26, 5.0]]}, {"site": "P1", "mean": 3.71, "tensor": [[4.21, 0.62, 0.35], [-0.19, 3.06, 0.17], [-0.41, 0.39, 3.85]]}, {"site": "P2", "mean": 4.05, "tensor": [[4.26, 0.84, 0.47], [-0.64, 4.2, 0.11], [-0.41, 0.28, 3.69]]}, {"site": "P3", "mean": 4.08, "tensor": [[4.27, 0.59, -0.63], [-0.04, 4.15, 0.65], [0.36, 0.16, 3.81]]}, {"site": "P4", "mean": 3.77, "tensor": [[4.22, 0.45, -0.58], [0.04, 3.15, 0.29], [0.33, 0.23, 3.94]]}, {"site": "O1", "mean": -2.11, "tensor": [[-2.76, -0.74, -1.2], [-0.67, -1.36, -0.23], [-1.03, -0.16, -2.21]]}, {"site": "O2", "mean": -1.94, "tensor": [[-2.52, -0.46, -1.45], [-0.3, -1.12, -0.24], [-1.08, -0.27, -2.19]]}, {"site": "O3", "mean": -1.74, "tensor": [[-1.57, 0.13, -0.04], [0.18, -2.11, -0.17], [0.11, -0.32, -1.55]]}, {"site": "O4", "mean": -1.98, "tensor": [[-2.68, 0.36, 1.16], [0.6, -1.22, -0.37], [1.01, -0.27, -2.04]]}, {"site": "O5", "mean": -2.1, "tensor": [[-1.16, -0.28, 0.07], [-0.14, -3.6, 0.03], [-0.01, -0.29, -1.53]]}, {"site": "O6", "mean": -1.84, "tensor": [[-1.58, -0.04, -0.04], [0.05, -1.64, 0.15], [0.05, 0.32, -2.3]]}, {"site": "O7", "mean": -2.03, "tensor": [[-2.72, 0.26, 1.61], [0.26, -1.18, -0.38], [1.26, -0.37, -2.18]]}, {"site": "O8", "mean": -1.86, "tensor": [[-1.61, -0.22, -0.02], [-0.04, -1.75, 0.32], [0.14, 0.3, -2.21]]}, {"site": "O9", "mean": -1.51, "tensor": [[-0.91, -0.27, 0.05], [-0.36, -2.66, 0.15], [0.12, 0.06, -0.97]]}, {"site": "O10", "mean": -1.79, "tensor": [[-1.62, 0.29, -0.13], [0.33, -1.69, 0.19], [-0.37, 0.43, -2.05]]}, {"site": "O11", "mean": -1.54, "tensor": [[-0.91, -0.28, 0.18], [-0.42, -2.7, 0.16], [0.07, 0.03, -1.01]]}, {"site": "O12", "mean": -2.03, "tensor": [[-2.77, -0.65, -1.54], [-0.46, -1.27, -0.41], [-1.1, -0.33, -2.06]]}, {"site": "O13", "mean": -2.08, "tensor": [[-1.18, -0.17, 0.04], [0.03, -3.84, 0.25], [0.09, -0.17, -1.23]]}, {"site": "O14", "mean": -2.02, "tensor": [[-2.57, -0.55, -1.08], [-0.48, -1.22, -0.1], [-1.03, -0.07, -2.26]]}, {"site": "O15", "mean": -1.8, "tensor": [[-1.66, 0.07, -0.13], [0.17, -1.76, 0.31], [-0.34, 0.45, -1.97]]}, {"site": "O16", "mean": -2.06, "tensor": [[-2.77, 0.19, 1.3], [0.27, -1.23, -0.28], [1.15, -0.22, -2.17]]}, {"site": "O17", "mean": -1.97, "tensor": [[-2.66, 0.59, 1.57], [0.7, -1.26, -0.64], [1.16, -0.48, -2.0]]}, {"site": "O18", "mean": -1.85, "tensor": [[-1.58, 0.09, 0.09], [0.09, -2.1, -0.31], [-0.02, -0.43, -1.88]]}]}, "ground_state": {"method": "r²SCAN+U", "program": "dft", "energy_above_hull_meV_per_atom": 0, "magnetic_order": "ferromagnetic", "kind_of_order_is_decided_in_this_method": false}, "notes_on_the_results": {"notes": ["The remaining notes are on the crystal's structure and ground state.", "The magnetic order is undecided, since the lowest states are too close to rank with confidence."]}, "run_times": {"this_property": ["HSE06 single point (54 atoms, 8 k-points, spin-polarised): 31 min on 16 vCPUs (Intel Xeon).", "HSE06 DFPT permittivity and Born charges with their ground state (54 atoms, 8 k-points, further k-points of its own for the field's response, spin-polarised): 36 min on 32 vCPUs (Intel Xeon).", "Together these used 28 vCPU-hours."]}}